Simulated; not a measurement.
{"formula": "Ba2PuPoO6", "space_group": "C2/m", "property": "band gap", "method": {"name": "HSE06, without phonons or spin–orbit coupling", "program": "dft", "known_error": "We have no test on such magnets, and in our tests on four magnetic dioxides of actinides HSE06 missed the measured gap by 0.3 eV on average."}, "notes": ["The least direct gap is taken within one spin.", "Spin–orbit coupling, which is left out, splits a partly filled f shell, and may change this gap markedly.", "Coordinates of k are in the reciprocal axes of the conventional cell.", "The remaining notes are on the crystal's structure and ground state.", "Nearly all the compounds of Po from which the hull is built are copies of like elements' compounds, so a missing competing phase is likelier than usual.", "A partly filled 5f shell has several states in r²SCAN, and a calculation can end in one that is up to 0.1 eV per atom above the lowest, with another gap and another ranking of the magnetic orders. An order of the 5f electrons can distort a crystal far more here than it really does: in our tests it strained a cubic one by 3.5%.", "r²SCAN puts the filled 5f levels of plutonium too high and the empty ones too low, so the real gap may be much wider than r²SCAN's, as it was by 1.5 to 2 eV in our tests of three dioxides.", "r²SCAN can choose the wrong magnetic order, or give one to a crystal that really has none."], "caution": "The crystal's structure or ground state is in some doubt; see the notes after the results.", "values": {"band_gap_eV": 2.52, "gap_type": "between opposite spins", "valence_top_at": "zone-boundary point k = (0, 0, 0.5)", "conduction_bottom_at": "zone-boundary point k = (1, 0, 0)", "least_direct_gap_eV": 3.2, "least_direct_gap_at": "zone-boundary point k = (1, 0, 0)", "band_gap_with_spin_orbit_eV": null}, "structure": {"cell": {"a": 10.713, "b": 6.182, "c": 6.256, "beta": 125.37}, "sites": [["Ba", "4i", 0.2482, 0, 0.7385], ["Pu", "2a", 0, 0, 0], ["Po", "2d", 0, 0.5, 0.5], ["O", "4i", 0.2487, 0, 0.171], ["O", "8j", 0.0446, 0.2483, 0.2949]], "relaxed_in": "r²SCAN", "starting_structure": "a calculated one, made by putting other elements into a structure from the Materials Project or the Crystallography Open Database, with its cell estimated from like compounds, by learned potentials and a fit to DFT's volumes"}, "ground_state": {"method": "r²SCAN", "program": "dft", "energy_above_hull_meV_per_atom": 0, "band_gap_eV": 0.83, "band_gap_with_spin_orbit_eV": 0.68, "magnetic_order": "ferromagnetic", "kind_of_order_is_decided_in_this_method": false}, "notes_on_the_results": {"notes": ["The valence top is in the minority spin, and the conduction bottom in the other.", "HSE06 with spin–orbit coupling isn't set up here for magnets. The change that the coupling makes in r²SCAN would leave a gap of 2.37 eV, but what it does to this partly filled shell there needn't hold in HSE06.", "The remaining notes are on the crystal's structure and ground state.", "The crystal's relaxation began in space group R-3 with 10 atoms in the primitive cell, and didn't keep that symmetry.", "The ground state's moments on plutonium are the spins alone, without the orbital moments that spin–orbit coupling brings. The real moments on plutonium, and their order, may be quite different, or they may vanish.", "The magnetic order is undecided, since the lowest states are too close to rank with confidence.", "The gap depends on the order: in r²SCAN and on the same k-points, another state, with opposed spins and no net moment, has a gap that is 0.10 eV wider."]}, "run_times": {"this_property": ["HSE06 single point with band energies, 2 runs (10 atoms, 60 k-points, bands at 8 k-points, spin-polarised): 4.1 to 10 min each on 16 vCPUs.", "PBEsol+U single point, 2 runs (10 atoms, 3×3×3 k-mesh, spin-polarised): 20 to 22 s each on 4 vCPUs (Intel Xeon).", "PBEsol+U search for the lowest filling of the orbitals (10 atoms, 3×3×3 k-mesh, spin-polarised, light settings): 2.7 min on 4 vCPUs (Intel Xeon).", "Together these used 4.1 vCPU-hours."]}}